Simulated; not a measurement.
{"formula": "C7H8OS2", "space_group": "Pca2_1", "property": "relaxed structure and formation energy", "method": {"name": "r²SCAN+rVV10", "program": "dft", "known_error": "On molecular and organic crystals with hydrogen in our tests, none with a Hubbard U, it put 14 formation energies 0.1 eV per atom below their measured enthalpies, and made volumes 5% too small, on average. Its competing phases and elements may have used any of our builds. Put on one zero, their energies agreed within 0.13 meV per atom in nine of ten, but about one magnetic run in fifty ended in another state."}, "notes": ["The hull is built from a list of measured and predicted phases of these elements, in the same method. Most of those were relaxed by a learned potential and then loosely by DFT, which in a few left the potential's cell as it was.", "The formation energy leaves out zero-point energy, which matters with so much hydrogen.", "The cohesive energy is relative to free atoms, and not to free molecules.", "An organic compound can lie far above the hull and still keep, since its bonds change only over high barriers.", "The groups are judged by their atoms' distances, and leave out bonds to metals.", "A label such as C1 counts that element's sites, in the structure's order.", "The formation energy is relative to graphite, H₂ molecules, O₂ molecules and orthorhombic S₈.", "Our list of phases has no other structure of this formula, so none was compared.", "In a crystal of molecules, the gap in r²SCAN+rVV10 was typically 35 to 45% narrower than by G₀W₀ in our tests."], "values": {"formation_energy_eV_per_atom": -0.064, "energy_above_hull_meV_per_atom": 221, "cohesive_energy_eV_per_atom": 4.6, "band_gap_eV": 2.83, "gap_is_direct": true, "least_direct_gap_eV": 2.83, "density_g_per_cm3": 1.61, "volume_Å3_per_atom": 9.87, "magnetic_order": "none", "covalent_groups_of_non_metals_per_formula_unit": {"C7H8OS2": 1}, "dimensions_of_bonding": 0, "is_polar": true, "nearest_neighbours_Å": {"C–H": 1.08, "O–S": 1.49, "C–S": 1.85}, "neighbours": {"C1 and C4": "1 H at 1.09 to 1.10 Å, 2 C at 1.49 to 1.53 Å (C–C–C 114 to 119°) and 1 S at 1.85 to 1.86 Å", "C2": "2 H at 1.09 Å (108° apart) and 2 C at 1.51 and 1.53 Å (C–C–C 110°)", "C3, C5, C6 and C7": "1 H at 1.08 to 1.09 Å and 2 C at 1.35 to 1.49 Å (C–C–C 125 to 130°)", "H1, H2, H3, H4, H5, H6, H7 and H8": "1 C at 1.08 to 1.10 Å", "O": "1 S at 1.49 Å", "S1": "1 C at 1.86 Å and 1 S at 2.13 Å (C–S–S 99°)", "S2": "1 O at 1.49 Å, 1 C at 1.85 Å (O–S–C 107°) and 1 S at 2.13 Å"}, "lowest_mixture_of_other_formulas": [{"formula": "CH4", "space_group": "I-43m", "share_of_atoms": 0.417, "formation_energy_eV_per_atom": -0.258, "structure_is_from": "the Materials Project"}, {"formula": "C", "share_of_atoms": 0.306}, {"formula": "H2O", "space_group": "R-3", "share_of_atoms": 0.167, "formation_energy_eV_per_atom": -1.067, "structure_is_from": "the Materials Project"}, {"formula": "S", "share_of_atoms": 0.111}], "energy_above_that_mixture_meV_per_atom": 221}, "structure": {"cell": {"a": 10.803, "b": 6.407, "c": 10.273}, "sites": [["C", "4a", 0.0429, 0.2182, 0], ["C", "4a", 0.0633, 0.2375, 0.1465], ["C", "4a", 0.1062, 0.3824, 0.9209], ["C", "4a", 0.1864, 0.1426, 0.1839], ["C", "4a", 0.185, 0.363, 0.5264], ["C", "4a", 0.1983, 0.2327, 0.6283], ["C", "4a", 0.224, 0.4454, 0.9367], ["H", "4a", -0.0104, 0.1559, 0.1987], ["H", "4a", 0.0558, 0.7849, 0.4773], ["H", "4a", 0.0516, 0.452, 0.8438], ["H", "4a", 0.0611, 0.4022, 0.1746], ["H", "4a", 0.0902, 0.4097, 0.5062], ["H", "4a", 0.1138, 0.187, 0.6779], ["H", "4a", 0.1953, 0.1276, 0.2898], ["H", "4a", 0.2588, 0.5626, 0.8693], ["O", "4a", 0.0949, 0.7551, 0.2161], ["S", "4a", 0.1012, 0.9568, 0.9513], ["S", "4a", 0.1845, 0.867, 0.1308]], "relaxed_in": "r²SCAN+rVV10", "before_relaxation": {"source": "a measured one from the Crystallography Open Database", "space_group": "Pca2_1", "cell": {"a": 11.134, "b": 6.498, "c": 10.429}, "sites": [["C", "4a", 0.0428, 0.214, 0], ["C", "4a", 0.0675, 0.2363, 0.1433], ["C", "4a", 0.1024, 0.3755, 0.9197], ["C", "4a", 0.188, 0.1417, 0.1763], ["C", "4a", 0.1933, 0.3591, 0.5165], ["C", "4a", 0.2023, 0.2317, 0.6174], ["C", "4a", 0.2157, 0.4378, 0.9309], ["H", "4a", 0.012, 0.169, 0.1858], ["H", "4a", 0.04, 0.789, 0.4848], ["H", "4a", 0.052, 0.436, 0.8618], ["H", "4a", 0.069, 0.373, 0.1608], ["H", "4a", 0.108, 0.39, 0.5038], ["H", "4a", 0.14, 0.198, 0.6618], ["H", "4a", 0.208, 0.12, 0.2758], ["H", "4a", 0.241, 0.537, 0.8808], ["O", "4a", 0.0971, 0.7648, 0.2109], ["S", "4a", 0.0989, 0.9577, 0.9517], ["S", "4a", 0.1829, 0.8721, 0.1244]]}}, "measured": ["Measured at 298 K: a = 11.134 Å, b = 6.498 Å and c = 10.429 Å (Ishii et al., Organic letters, 2004; COD 1507057). The relaxed volume is 5.8% smaller. In the measured cell, the relaxed fractional coordinates put every atom but H within 0.11 Å of its measured place, and every H within 0.33 Å. A measured place of H is often rough, above all where it was found with X-rays, which hardly see H and put it too near the atom that it is bonded to."], "notes_on_the_results": {"notes": ["DFT reaches this structure both by itself and after a learned potential has taken the relaxation's first steps. No distortion of lower symmetry was looked for, except any that an order of spins or orbitals brings, so the crystal may be unstable against one.", "Its volume ends 6% smaller than in the measured structure from which it began. The calculation leaves out thermal and zero-point expansion.", "The strongest bonds, judged by their lengths, form separate C₇H₈OS₂ groups, and the shortest contact between those is H–O at 2.32 Å. Between atoms other than H it is C–O at 3.15 Å.", "No moments survive from a start with parallel spins.", "The band gap is direct, at Γ."]}, "run_times": {"relaxation_and_ground_state": ["The learned potential PET-MAD, first guess at the structure, which DFT may not use (72 atoms): 30 s on 4 vCPUs (AMD EPYC).", "r²SCAN+rVV10 single point, 2 runs (72 atoms, 12 k-points, spin-polarised): 25 to 31 s each on 16 vCPUs (Intel Xeon).", "r²SCAN+rVV10 relaxation, 4 runs (72 atoms): from 33 s (54 k-points, 2 steps) to 70 s (12 k-points, 15 steps) on 16 vCPUs (Intel Xeon), summing to 3.0 min.", "r²SCAN+rVV10 single point with band energies, 2 runs (72 atoms, 16 k-points): 9 s (bands at 4 k-points) and 24 s (bands at 47 k-points) on 16 vCPUs (AMD EPYC).", "Together these used 74 vCPU-minutes."]}}